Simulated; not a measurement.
{"formula": "La2Pd4Al3Sn", "space_group": "P-4m2", "property": "Mössbauer parameters", "of": {"nucleus": "119Sn"}, "method": {"name": "r²SCAN", "program": "dft", "known_error": "In our tests its isomer shifts missed 27 measured ones by 0.12 mm/s on average, and its splittings were typically a quarter off, and too large for tin(II)."}, "notes": ["The parameters are for atoms at rest. Velocities are for the γ ray of 23.87 keV. The splitting has the sign of eQVzz, for the excited level's tabulated quadrupole moment Q of −132 mb (Stone, IAEA, INDC(NDS)-0833, 2021).", "The isomer shift is against CaSnO₃ or SnO₂, from the density at the nucleus by a straight line that is fitted to the measured shifts of 27 sites. How well it ranks similar crystals hasn't been tested.", "Spin–orbit coupling is left out, which can move the gradients at and beside Sn. In our tests it moved some heavy elements' by next to nothing, and Bi's in Bi₂Se₃ by over half."], "structure": {"cell": {"a": 4.479, "c": 10.191}, "sites": [["La", "2g", 0, 0.5, 0.2438], ["Pd", "1a", 0, 0, 0], ["Pd", "1b", 0.5, 0.5, 0], ["Pd", "2g", 0, 0.5, 0.6407], ["Al", "1c", 0.5, 0.5, 0.5], ["Al", "2g", 0, 0.5, 0.8851], ["Sn", "1d", 0, 0, 0.5]], "relaxed_in": "r²SCAN", "starting_structure": "a calculated one from the Alexandria database"}, "values": {"sites": {"Sn": {"isomer_shift_mm_per_s": 1.65, "quadrupole_splitting_mm_per_s": 0.69, "Vzz_1e21_V_per_m2": -8.31, "asymmetry": 0, "Vzz_axis": "along c"}}}, "ground_state": {"method": "r²SCAN", "program": "dft", "energy_above_hull_meV_per_atom": 44, "magnetic_order": "none"}, "notes_on_the_results": {"notes": ["By Löwdin's projections, Sn's valence shell holds 1.29 s and 2.84 p electrons, of which the p orbital along the axis of Vzz holds 1.02 electrons, and the two across it 0.91 each on average. These counts move charge from anions to cations, so they compare only between sites with like neighbours, and to about 0.03 electron. In our tests an imbalance of under 0.2 electron followed the gradient poorly. In a few test crystals an s electron was worth about +3.6 mm/s of shift, and a p electron −0.4."]}, "run_times": {"this_property": ["r²SCAN single point with electric field gradients, 2 runs (10 atoms): 17 s (968 k-points) and 28 s (1,960 k-points) on 16 vCPUs (AMD EPYC).", "r²SCAN single point (10 atoms, 432 k-points): 33 s on 4 vCPUs (AMD EPYC).", "Together these used 14 vCPU-minutes."]}}